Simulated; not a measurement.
{"formula": "C12H9CdN3O4", "space_group": "P-1", "property": "electric field gradients and quadrupole couplings", "method": {"name": "r²SCAN+rVV10", "program": "dft", "known_error": "In our tests on 74 crystals, 83 quadrupole couplings of various elements lay typically 10% from the measured ones, and within 25% four times in five, though small ones can be far off."}, "notes": ["The gradients are for atoms at rest. Vzz is the tensor's principal value of largest size. A coupling is the size of eQVzz/h, for the isotope's tabulated quadrupole moment Q (Stone, IAEA, INDC(NDS)-0833, 2021). A site's number counts its element's sites in the structure's order.", "Our tests had no ²H, and no ¹⁴N in a molecule. Where water or a CH₃, NH₃ or NH₄ group turns, a measured coupling is an average, and can be far smaller.", "The remaining notes are on the crystal's structure and ground state.", "The gap in r²SCAN+rVV10 is typically 20 to 30% too narrow, by our tests."], "caution": "Some of these results are doubtful; see the notes after them.", "structure": {"cell": {"a": 7.527, "b": 8.634, "c": 8.75, "alpha": 83.94, "beta": 87.59, "gamma": 89.52}, "sites": [["Cd", "2i", 0.2378, 0.1236, 0.4294], ["C", "2i", 0.0076, 0.9966, 0.7522], ["C", "2i", 0.1198, 0.3825, 0.8351], ["C", "2i", 0.1302, 0.0902, 0.8436], ["C", "2i", 0.1615, 0.5047, 0.7245], ["C", "2i", 0.2248, 0.4318, 0.5962], ["C", "2i", 0.2748, 0.4935, 0.4387], ["C", "2i", 0.3002, 0.6514, 0.3941], ["C", "2i", 0.3031, 1.0037, 0.8785], ["C", "2i", 0.3371, 0.6991, 0.2397], ["C", "2i", 0.327, 0.4329, 0.1898], ["C", "2i", 0.3509, 0.5886, 0.1352], ["C", "2i", 0.4139, 0.956, 0.7412], ["O", "2i", 0.0231, 0.1411, 0.1954], ["O", "2i", 0.0593, 0.935, 0.3669], ["O", "2i", 0.3425, 0.939, 0.6171], ["O", "2i", 0.4242, 0.0704, 0.2331], ["N", "2i", 0.1588, 0.2486, 0.7731], ["N", "2i", 0.2238, 0.2771, 0.6291], ["N", "2i", 0.2889, 0.3868, 0.3372], ["H", "2i", 0.0652, 0.3783, 0.9515], ["H", "2i", 0.0617, 0.105, 0.954], ["H", "2i", 0.1419, 0.6276, 0.7338], ["H", "2i", 0.2899, 0.7352, 0.4779], ["H", "2i", 0.2677, 0.8953, 0.9493], ["H", "2i", 0.3531, 0.8222, 0.2031], ["H", "2i", 0.3356, 0.3407, 0.1146], ["H", "2i", 0.3836, 0.0696, 0.9495], ["H", "2i", 0.3773, 0.6212, 0.0134]], "relaxed_in": "r²SCAN+rVV10", "starting_structure": "a measured one from the Crystallography Open Database"}, "values": {"sites": {"Cd": {"Vzz_1e21_V_per_m2": 12.0, "asymmetry": 0.51}, "C1": {"Vzz_1e21_V_per_m2": 3.65, "asymmetry": 0.16}, "C2": {"Vzz_1e21_V_per_m2": -2.51, "asymmetry": 0.1}, "C3": {"Vzz_1e21_V_per_m2": 3.5, "asymmetry": 0.37}, "C4": {"Vzz_1e21_V_per_m2": 1.58, "asymmetry": 0.59}, "C5": {"Vzz_1e21_V_per_m2": -1.64, "asymmetry": 0.71}, "C6": {"Vzz_1e21_V_per_m2": 2.49, "asymmetry": 0.82}, "C7": {"Vzz_1e21_V_per_m2": 3.24, "asymmetry": 0.19}, "C8": {"Vzz_1e21_V_per_m2": 1.03, "asymmetry": 0.58}, "C9": {"Vzz_1e21_V_per_m2": 4.08, "asymmetry": 0.05}, "C10": {"Vzz_1e21_V_per_m2": 3.11, "asymmetry": 0.71}, "C11": {"Vzz_1e21_V_per_m2": 2.74, "asymmetry": 0.17}, "C12": {"Vzz_1e21_V_per_m2": 3.93, "asymmetry": 0.27}, "O1": {"Vzz_1e21_V_per_m2": -11.5, "asymmetry": 0.58, "isotope": "17O", "quadrupole_coupling_size_MHz": 7.15, "highest_NQR_line_MHz": 2.03}, "O2": {"Vzz_1e21_V_per_m2": -10.0, "asymmetry": 0.86, "isotope": "17O", "quadrupole_coupling_size_MHz": 6.22, "highest_NQR_line_MHz": 1.68}, "O3": {"Vzz_1e21_V_per_m2": -13.8, "asymmetry": 0.48, "isotope": "17O", "quadrupole_coupling_size_MHz": 8.52, "highest_NQR_line_MHz": 2.45}, "O4": {"Vzz_1e21_V_per_m2": -11.1, "asymmetry": 0.72, "isotope": "17O", "quadrupole_coupling_size_MHz": 6.9, "highest_NQR_line_MHz": 1.91}, "N1": {"Vzz_1e21_V_per_m2": -6.42, "asymmetry": 0.63, "Vzz_axis": "at 88° to its shortest bond (to N)", "isotope": "14N", "quadrupole_coupling_size_MHz": 3.17, "highest_NQR_line_MHz": 2.88}, "N2": {"Vzz_1e21_V_per_m2": 7.61, "asymmetry": 0.76, "Vzz_axis": "at 19° to its shortest bond (to N)", "isotope": "14N", "quadrupole_coupling_size_MHz": 3.76, "highest_NQR_line_MHz": 3.53}, "N3": {"Vzz_1e21_V_per_m2": -7.38, "asymmetry": 0.11, "Vzz_axis": "at 58° to its shortest bond (to C)", "isotope": "14N", "quadrupole_coupling_size_MHz": 3.65, "highest_NQR_line_MHz": 2.84}, "H1": {"Vzz_1e21_V_per_m2": 2.9, "asymmetry": 0.09, "isotope": "2H", "quadrupole_coupling_size_MHz": 0.2, "highest_NQR_line_MHz": 0.155}, "H2": {"Vzz_1e21_V_per_m2": 2.46, "asymmetry": 0.11, "isotope": "2H", "quadrupole_coupling_size_MHz": 0.17, "highest_NQR_line_MHz": 0.132}, "H3": {"Vzz_1e21_V_per_m2": 2.85, "asymmetry": 0.07, "isotope": "2H", "quadrupole_coupling_size_MHz": 0.197, "highest_NQR_line_MHz": 0.151}, "H4": {"Vzz_1e21_V_per_m2": 2.74, "asymmetry": 0.07, "isotope": "2H", "quadrupole_coupling_size_MHz": 0.189, "highest_NQR_line_MHz": 0.145}, "H5": {"Vzz_1e21_V_per_m2": 2.75, "asymmetry": 0.05, "isotope": "2H", "quadrupole_coupling_size_MHz": 0.19, "highest_NQR_line_MHz": 0.145}, "H6": {"Vzz_1e21_V_per_m2": 2.73, "asymmetry": 0.03, "isotope": "2H", "quadrupole_coupling_size_MHz": 0.188, "highest_NQR_line_MHz": 0.143}, "H7": {"Vzz_1e21_V_per_m2": 2.79, "asymmetry": 0.06, "isotope": "2H", "quadrupole_coupling_size_MHz": 0.193, "highest_NQR_line_MHz": 0.147}, "H8": {"Vzz_1e21_V_per_m2": 2.73, "asymmetry": 0.06, "isotope": "2H", "quadrupole_coupling_size_MHz": 0.189, "highest_NQR_line_MHz": 0.144}, "H9": {"Vzz_1e21_V_per_m2": 2.88, "asymmetry": 0.06, "isotope": "2H", "quadrupole_coupling_size_MHz": 0.199, "highest_NQR_line_MHz": 0.152}}}, "ground_state": {"method": "r²SCAN+rVV10", "program": "dft", "energy_above_hull_meV_per_atom": 202, "magnetic_order": "none"}, "notes_on_the_results": {"notes": ["By Löwdin's projections, N1's p orbital along the axis of Vzz holds 1.45 electrons, and the two across it 1.14 each on average; N2's p orbital along the axis of Vzz holds 1.02 electrons, and the two across it 1.43 each on average; N3's p orbital along the axis of Vzz holds 1.59 electrons, and the two across it 1.19 each on average. These counts move charge from anions to cations, so they compare only between sites with like neighbours, and to about 0.03 electron. In our tests such counts followed large changes of a gradient, but not always those of about 10%.", "Where the asymmetry is near 1, Vzz's sign and axis say little."]}, "run_times": {"this_property": ["r²SCAN+rVV10 single point with electric field gradients (58 atoms, 80 k-points): 25 s on 16 vCPUs (AMD EPYC).", "r²SCAN+rVV10 single point (58 atoms, 80 k-points): 43 s on 16 vCPUs (AMD EPYC).", "Together these used 18 vCPU-minutes."]}}